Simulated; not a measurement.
{"formula": "As4S3", "space_group": "Pnma", "property": "the elastic constants, and the bulk, shear and Young's moduli", "method": {"name": "small strains, starting from the crystal as relaxed in r²SCAN+rVV10", "program": "our DFT code", "run_in": "r²SCAN+rVV10", "as_run": ["Our DFT code strained the relaxed crystal, in r²SCAN+rVV10."], "in_general": "The cell is strained slightly along each independent direction, its atoms are relaxed, and the elastic constants are read from the stresses, in the ground state's own method and magnetic order. The moduli are Hill's means for a dense polycrystal at 0 K. They say how a perfect crystal gives at first, and nothing of when it yields or breaks. Our DFT code, VASP or ABINIT gives the forces and stresses, and our own scripts fit the constants to them. Outside our DFT code they also relax the atoms, and they correct VASP's stress for its cutoff.", "caveats": ["The moduli of chains, molecules or separate atoms can depend strongly on how dispersion forces are treated. In our tests on seven such crystals, rVV10 multiplied r²SCAN's bulk modulus by 1.0 to 2.1, most in a noble gas and least in those with hydrogen bonds.", "Another known form has the same space group, so a measurement may be of that."]}, "notes": ["Our DFT code strained the relaxed crystal, in r²SCAN+rVV10.", "The moduli of chains, molecules or separate atoms can depend strongly on how dispersion forces are treated. In our tests on seven such crystals, rVV10 multiplied r²SCAN's bulk modulus by 1.0 to 2.1, most in a noble gas and least in those with hydrogen bonds."], "structure": {"cell": {"a": 9.148, "b": 7.949, "c": 10.197}, "sites": [["As", "4c", 0.02, 0.25, 0.0722], ["As", "4c", 0.1577, 0.25, 0.5593], ["As", "8d", 0.1483, 0.5929, 0.7805], ["S", "4c", 0.3963, 0.25, 0.6149], ["S", "8d", 0.1655, 0.0375, 0.4134]], "relaxed_in": "r²SCAN+rVV10", "starting_structure": "a measured one from the Crystallography Open Database"}, "values": {"bulk_modulus_in_GPa": 11, "shear_modulus_in_GPa": 6, "Young's_modulus_in_GPa": 16}, "notes_on_the_results": {"notes": ["Elastic constants in GPa (atoms relaxed under strains of about 1%, x along a and y in the plane of a and b): C₁₁ = 19.6, C₁₂ = 8.1, C₁₃ = 7.4, C₂₂ = 14.3, C₂₃ = 10.3, C₃₃ = 16.1, C₄₄ = 8.7, C₅₅ = 9.5, C₆₆ = 8.1.", "A polycrystal, by Hill's mean: bulk modulus 11.3 GPa, shear modulus 6.1 GPa, Young's modulus 15.5 GPa, Poisson's ratio 0.27."]}, "run_times": {"this_calculation": ["Our DFT code, r²SCAN+rVV10 relaxation in a fixed cell for the elastic constants, 3 runs (28 atoms, 36 k-points): from 44 s (1 step) to 5.7 min (6 steps) on 4 vCPUs (Intel Xeon), summing to 8.3 min.", "Our DFT code, r²SCAN+rVV10 relaxation in a fixed cell for the elastic constants, 3 runs (28 atoms, 36 k-points): from 5 s (5 steps) to 5 s (6 steps) on one H100 GPU, summing to 14 s.", "Our DFT code, r²SCAN+rVV10 relaxation in a fixed cell for the elastic constants (28 atoms, 36 k-points, 5 steps): 46 s on 16 vCPUs (AMD EPYC).", "Together these used 45 vCPU-minutes and 14 s of an H100."]}}